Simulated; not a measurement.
{"formula": "HfTi2Rh", "space_group": "P4/mmm", "property": "electric field gradients and quadrupole couplings", "method": {"name": "r²SCAN", "program": "dft", "known_error": "In our tests on 74 crystals, 83 quadrupole couplings of various elements lay typically 10% from the measured ones, and within 25% four times in five, though small ones can be far off."}, "notes": ["The gradients are for atoms at rest. Vzz is the tensor's principal value of largest size. A coupling is the size of eQVzz/h, for the isotope's tabulated quadrupole moment Q (Stone, IAEA, INDC(NDS)-0833, 2021).", "Spin–orbit coupling is left out, which can move the gradients at and beside Hf. In our tests it moved some heavy elements' by next to nothing, and Bi's in Bi₂Se₃ by over half."], "caution": "Some of these results are doubtful; see the notes after them.", "values": {"sites": {"Hf": {"Vzz_1e21_V_per_m2": 11.2, "asymmetry": 0.0, "isotope": "177Hf", "quadrupole_coupling_size_MHz": 912, "highest_NQR_line_MHz": 196}, "Ti": {"Vzz_1e21_V_per_m2": 0.51, "asymmetry": 0.0, "Vzz_axis": "along c", "isotope": "49Ti", "quadrupole_coupling_size_MHz": 3.05, "highest_NQR_line_MHz": 0.653}, "Rh": {"Vzz_1e21_V_per_m2": -2.34, "asymmetry": 0.0}}}, "structure": {"cell": {"a": 3.108, "c": 7.03}, "sites": [["Hf", "1a", 0, 0, 0], ["Ti", "2h", 0.5, 0.5, 0.281], ["Rh", "1b", 0, 0, 0.5]], "relaxed_in": "r²SCAN", "starting_structure": "a calculated one from the Alexandria database"}, "ground_state": {"method": "r²SCAN", "program": "dft", "energy_above_hull_meV_per_atom": 85, "magnetic_order": "none"}, "notes_on_the_results": {"notes": ["At Hf and Rh, a coarser mesh of k-points may change the gradient by up to a quarter, or by 0.04 × 10²¹ V/m² where it is small."]}, "run_times": {"this_property": ["r²SCAN single point with electric field gradients (4 atoms, 14,256 k-points): 32 s on 16 vCPUs (Intel Xeon).", "r²SCAN single point with electric field gradients (4 atoms, 5,408 k-points): 55 s on 4 vCPUs (Intel Xeon).", "Together these used 12 vCPU-minutes."]}}